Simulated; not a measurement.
{"material": "amorphous Ga₀.₇Ti₀.₃O₁.₆₅ on InGaAs₂", "family": "amorphous insulators on silicon, germanium and other cubic channels", "design": {"channel": "InGaAs2", "host": "Ga", "guest": "Ti", "share": 0.3, "nitrogen": 0}, "what": "one periodic stack of amorphous Ga₀.₇Ti₀.₃O₁.₆₅ and InGaAs₂(001), with two interfaces", "formula": "Ga66In24Ti18As40O111", "method": "A stack is periodic, with two abrupt interfaces on InGaAs₂(001), and has no native oxide, interlayer, hydrogen or fixed charge. Both of the channel's faces end in Ga and In. The insulator has just enough extra anions to take the electrons of the faces' cut bonds. The channel is an unstrained, ordered cell of eight atoms, and not a random alloy. The insulator was melted and quenched between the faces by the learned potential PET-MAD, with every mass set to 25 u, under restraints that keep the channel whole, its back bonds free of anions, the anions apart and the film unpolarised. Then r²SCAN relaxed it for up to about eight steps at one k-point, with the channel's inner planes held, and lined up the two sides by the potentials at their atoms. The insulator's edges are medians over 6 cells of the glass alone, which PET-MAD quenched and r²SCAN relaxed. They are from PBE0 with 1/ε∞ of exact exchange, in one snapshot of PET-MAD's zero-point and 300 K vibrations. The channel's edges are HSE06's at r²SCAN's lattice, with the valence edge raised as spin–orbit coupling raises r²SCAN's. The code is our DFT code, but for the channel's lattice and spin–orbit shift and the glass's ε∞, which are VASP's.", "check_against_measurements": {"summary": "This method failed its check, against internal photoemission from one group on 12 channels and photoemission from seven groups on silicon. Between channels, a change in the insulator's conduction edge over the channel's valence edge was 0.68 eV off (root mean square), where 0.5 was allowed and predicting no change gives 0.70. A change of insulator was 0.69 eV off for electrons, against 0.64, and 0.87 for holes, against 0.92. Without silica, both were about twice as far off as predicting no change. Against internal photoemission, the conduction edges of insulators other than silica lay 0.5 eV too low on silicon, on average, and 0.5 eV too high on germanium. Barriers for holes were 0.7 eV too high on average, and Al₂O₃'s and HfO₂'s on silicon 0.9 to 2.3 eV too high. Nine of the alloy channels weren't compared, SiGe among them. The channel's gap, which the barrier for electrons subtracts, is unchecked, as are the density, the permittivity and the bonds.", "properties": {}}, "caveats": ["The potential feels no long-range field, and it sets where the ions near the interface end up, and so the interface's dipole. Melting eight pairs again in r²SCAN moved their mean barriers by up to 0.7 eV, and the standard errors leave that out.", "A stack has a gap if r²SCAN gives it over 0.3 eV at its one k-point. The others are averaged in, and the mean is unsound if they are the majority.", "By our own rule, a cell is partly crystallised if its cations' strongest Bragg peak is over half a perfect crystal's. Glassy ones have 0.15 to 0.4 of it, and some lie between.", "The hybrid's gaps of these glasses can miss those of real films by about 2 eV either way. Silica's is 9.9 eV against a measured 8.9 (Afanas'ev and Stesmans, 2000)."], "this_stack": {"electron_barrier_ev": 1.607, "hole_barrier_ev": 3.097, "r2scan_gap_at_one_k_point_ev": 1.404}, "mean_of_all_stacks": {"electron_barrier_ev": 1.625, "hole_barrier_ev": 3.078, "percent_with_a_gap": 100.0}, "partly_crystallised": false, "strongest_bragg_peak_of_the_cations": 0.134, "mean_atom_of_the_channel_faces": {"bonds_to_insulator_anions": 2.25, "bonds_to_insulator_cations": 0.25, "bonds_along_the_face": 0.0, "share_with_under_four_bonds": 0.0}, "largest_force_left_ev_angstrom": 0.044, "quench_ps": 14.7, "structure_from_learned_potential": {"lattice_angstrom": [[11.782, 0.0, 0.0], [0.0, 11.782, 0.0], [0.0, 0.0, 32.417]], "sites_fractional": [["Ga", 0.0096, 0.0081, 0.4507], ["In", 0.2412, 0.2228, 0.4679], ["Ga", 0.0536, 0.5334, 0.4594], ["In", 0.2616, 0.7673, 0.4584], ["Ga", 0.5296, 0.9929, 0.4457], ["In", 0.7359, 0.2175, 0.4584], ["Ga", 0.5357, 0.5294, 0.4539], ["In", 0.7879, 0.7856, 0.4461], ["As", 0.1312, 0.3728, 0.4158], ["As", 0.3953, 0.1332, 0.4128], ["As", 0.1254, 0.8787, 0.4074], ["As", 0.392, 0.6348, 0.4125], ["As", 0.6222, 0.3717, 0.4125], ["As", 0.8962, 0.1414, 0.4083], ["As", 0.6327, 0.8734, 0.3984], ["As", 0.9106, 0.6293, 0.4124], ["Ga", 0.009, 0.2628, 0.3641], ["In", 0.2607, 0.0101, 0.3647], ["Ga", 0.0095, 0.7558, 0.3628], ["In", 0.2569, 0.5027, 0.3665], ["Ga", 0.5023, 0.2563, 0.3646], ["In", 0.7648, 0.0153, 0.3615], ["Ga", 0.5031, 0.7506, 0.3619], ["In", 0.7584, 0.5033, 0.3673], ["As", 0.1151, 0.125, 0.318], ["As", 0.385, 0.375, 0.318], ["As", 0.1151, 0.625, 0.318], ["As", 0.385, 0.875, 0.318], ["As", 0.6151, 0.125, 0.318], ["As", 0.885, 0.375, 0.318], ["As", 0.6151, 0.625, 0.318], ["As", 0.885, 0.875, 0.318], ["Ga", 0.0, 0.0, 0.2726], ["In", 0.25, 0.25, 0.2726], ["Ga", 0.0, 0.5, 0.2726], ["In", 0.25, 0.75, 0.2726], ["Ga", 0.5, 0.0, 0.2726], ["In", 0.75, 0.25, 0.2726], ["Ga", 0.5, 0.5, 0.2726], ["In", 0.75, 0.75, 0.2726], ["As", 0.1151, 0.375, 0.2271], ["As", 0.385, 0.125, 0.2271], ["As", 0.1151, 0.875, 0.2271], ["As", 0.385, 0.625, 0.2271], ["As", 0.6151, 0.375, 0.2271], ["As", 0.885, 0.125, 0.2271], ["As", 0.6151, 0.875, 0.2271], ["As", 0.885, 0.625, 0.2271], ["Ga", 0.0, 0.25, 0.1817], ["In", 0.25, 0.0, 0.1817], ["Ga", 0.0, 0.75, 0.1817], ["In", 0.25, 0.5, 0.1817], ["Ga", 0.5, 0.25, 0.1817], ["In", 0.75, 0.0, 0.1817], ["Ga", 0.5, 0.75, 0.1817], ["In", 0.75, 0.5, 0.1817], ["As", 0.1151, 0.125, 0.1363], ["As", 0.385, 0.375, 0.1363], ["As", 0.1151, 0.625, 0.1363], ["As", 0.385, 0.875, 0.1363], ["As", 0.6151, 0.125, 0.1363], ["As", 0.885, 0.375, 0.1363], ["As", 0.6151, 0.625, 0.1363], ["As", 0.885, 0.875, 0.1363], ["Ga", 0.9977, 0.0084, 0.0888], ["In", 0.2401, 0.2546, 0.0893], ["Ga", 0.9954, 0.5068, 0.0934], ["In", 0.2414, 0.7557, 0.0889], ["Ga", 0.4932, 0.0072, 0.0922], ["In", 0.7466, 0.2509, 0.0892], ["Ga", 0.4942, 0.5044, 0.0904], ["In", 0.7469, 0.7529, 0.0915], ["As", 0.0983, 0.3842, 0.0466], ["As", 0.3713, 0.1191, 0.0436], ["As", 0.1096, 0.8859, 0.0415], ["As", 0.3689, 0.6193, 0.0437], ["As", 0.6129, 0.3842, 0.0439], ["As", 0.8753, 0.1278, 0.0404], ["As", 0.6077, 0.8828, 0.0498], ["As", 0.8817, 0.6252, 0.0492], ["Ga", 0.9719, 0.2812, 0.9983], ["In", 0.2742, 0.9671, 0.9913], ["Ga", 0.9648, 0.7749, 0.0023], ["In", 0.2258, 0.4976, 0.9954], ["Ga", 0.4638, 0.2778, 0.0088], ["In", 0.7438, 0.9838, 0.9986], ["Ga", 0.5077, 0.7382, 0.0091], ["In", 0.7546, 0.5056, 0.998], ["O", 0.2264, 0.5372, 0.6681], ["O", 0.1245, 0.6519, 0.8716], ["O", 0.4408, 0.8968, 0.4775], ["O", 0.1175, 0.334, 0.6377], ["O", 0.3662, 0.2469, 0.6738], ["O", 0.2422, 0.3673, 0.5159], ["O", 0.4706, 0.6824, 0.9177], ["O", 0.0377, 0.956, 0.6773], ["O", 0.6602, 0.996, 0.6365], ["Ga", 0.0318, 0.9931, 0.6212], ["Ga", 0.6044, 0.3751, 0.5335], ["O", 0.166, 0.2502, 0.8074], ["O", 0.5103, 0.402, 0.8962], ["O", 0.9012, 0.312, 0.8165], ["Ga", 0.0451, 0.3114, 0.8378], ["Ti", 0.3464, 0.5453, 0.7131], ["O", 0.357, 0.3549, 0.83], ["O", 0.6452, 0.6332, 0.4675], ["Ti", 0.2062, 0.002, 0.528], ["Ga", 0.5295, 0.1078, 0.9269], ["Ga", 0.4713, 0.905, 0.532], ["O", 0.7316, 0.4477, 0.8923], ["Ga", 0.2589, 0.875, 0.6043], ["O", 0.6107, 0.3394, 0.6531], ["O", 0.8214, 0.5556, 0.8212], ["Ga", 0.6951, 0.6017, 0.6016], ["Ga", 0.6677, 0.8579, 0.8796], ["Ti", 0.1081, 0.4975, 0.6404], ["O", 0.4091, 0.8401, 0.9787], ["O", 0.117, 0.0782, 0.4858], ["O", 0.1524, 0.1366, 0.6661], ["Ga", 0.9067, 0.0054, 0.7066], ["Ga", 0.7159, 0.5804, 0.8627], ["O", 0.7321, 0.7507, 0.6139], ["Ti", 0.0036, 0.2235, 0.6577], ["Ga", 0.6486, 0.7028, 0.5173], ["Ga", 0.6363, 0.3267, 0.8706], ["Ga", 0.3637, 0.4453, 0.5401], ["O", 0.2834, 0.0683, 0.7396], ["Ga", 0.8144, 0.2375, 0.7099], ["O", 0.7836, 0.3598, 0.7409], ["O", 0.2998, 0.2464, 0.9029], ["O", 0.3176, 0.4913, 0.9083], ["Ga", 0.7552, 0.3639, 0.6199], ["Ga", 0.2574, 0.3654, 0.7845], ["Ti", 0.7815, 0.094, 0.9019], ["O", 0.4412, 0.5167, 0.7683], ["Ga", 0.7975, 0.8003, 0.7197], ["O", 0.6357, 0.4336, 0.5851], ["O", 0.0886, 0.6878, 0.725], ["O", 0.2169, 0.4719, 0.747], ["O", 0.207, 0.865, 0.508], ["O", 0.6264, 0.351, 0.8143], ["O", 0.5444, 0.0135, 0.7862], ["Ti", 0.7825, 0.887, 0.6176], ["O", 0.3201, 0.1107, 0.5119], ["Ga", 0.5093, 0.0372, 0.8394], ["O", 0.9886, 0.6595, 0.5486], ["Ga", 0.6319, 0.0043, 0.6945], ["Ga", 0.0754, 0.5399, 0.7347], ["Ti", 0.4148, 0.1505, 0.5582], ["O", 0.7369, 0.72, 0.8882], ["Ga", 0.8829, 0.5753, 0.6742], ["Ga", 0.8721, 0.3757, 0.9067], ["O", 0.7121, 0.8359, 0.502], ["O", 0.8915, 0.9261, 0.4733], ["O", 0.5379, 0.1339, 0.7039], ["Ti", 0.9936, 0.5834, 0.8311], ["O", 0.8309, 0.8381, 0.9787], ["O", 0.6313, 0.6583, 0.9878], ["Ga", 0.2462, 0.2345, 0.6381], ["O", 0.9635, 0.1655, 0.7103], ["O", 0.2064, 0.8941, 0.8379], ["Ti", 0.8601, 0.2539, 0.5462], ["Ga", 0.4299, 0.6787, 0.5827], ["O", 0.3552, 0.376, 0.9827], ["O", 0.5644, 0.5753, 0.845], ["O", 0.3986, 0.419, 0.5959], ["Ga", 0.2799, 0.2111, 0.8477], ["O", 0.3669, 0.8615, 0.7766], ["O", 0.0153, 0.2556, 0.5464], ["O", 0.7649, 0.0898, 0.7093], ["O", 0.5129, 0.1468, 0.6087], ["O", 0.4993, 0.4783, 0.509], ["O", 0.4851, 0.2718, 0.5361], ["O", 0.9244, 0.0736, 0.9209], ["O", 0.9406, 0.8741, 0.6016], ["Ti", 0.6512, 0.0824, 0.5879], ["Ga", 0.0091, 0.7369, 0.5971], ["O", 0.8573, 0.2996, 0.6587], ["Ti", 0.4554, 0.8305, 0.9226], ["Ti", 0.5276, 0.8794, 0.7592], ["O", 0.5629, 0.1538, 0.8732], ["O", 0.0473, 0.7207, 0.9602], ["Ga", 0.3925, 0.1679, 0.7246], ["O", 0.1798, 0.0109, 0.9374], ["Ga", 0.5154, 0.2203, 0.6572], ["Ti", 0.2638, 0.9895, 0.8895], ["O", 0.1469, 0.9852, 0.5839], ["O", 0.8676, 0.4067, 0.5765], ["O", 0.6211, 0.8528, 0.9366], ["Ga", 0.1784, 0.0026, 0.6996], ["O", 0.989, 0.4622, 0.5057], ["O", 0.448, 0.4824, 0.6804], ["Ga", 0.1688, 0.5088, 0.8912], ["O", 0.7476, 0.6074, 0.5472], ["O", 0.9493, 0.5216, 0.8879], ["Ti", 0.2642, 0.9587, 0.7882], ["O", 0.525, 0.7602, 0.5474], ["O", 0.0074, 0.2805, 0.8921], ["O", 0.7568, 0.9764, 0.567], ["O", 0.3485, 0.0678, 0.8357], ["O", 0.9533, 0.1257, 0.6202], ["Ga", 0.3812, 0.817, 0.6772], ["O", 0.8298, 0.6063, 0.953], ["O", 0.0032, 0.4745, 0.689], ["O", 0.0095, 0.7157, 0.8069], ["O", 0.8381, 0.1334, 0.5124], ["O", 0.2609, 0.9122, 0.6624], ["Ga", 0.8927, 0.5354, 0.5445], ["O", 0.7507, 0.982, 0.8662], ["O", 0.4965, 0.2376, 0.9543], ["O", 0.5656, 0.75, 0.7844], ["O", 0.77, 0.2448, 0.889], ["O", 0.8233, 0.6528, 0.7165], ["O", 0.1177, 0.4536, 0.8402], ["O", 0.6571, 0.0595, 0.4717], ["Ga", 0.0384, 0.7989, 0.7579], ["Ga", 0.7722, 0.9848, 0.5067], ["Ti", 0.0659, 0.1388, 0.9193], ["O", 0.7667, 0.5183, 0.642], ["O", 0.9838, 0.4937, 0.7788], ["O", 0.5488, 0.0381, 0.546], ["O", 0.1572, 0.1062, 0.8709], ["Ga", 0.2404, 0.7478, 0.8575], ["Ga", 0.4864, 0.3768, 0.7937], ["O", 0.161, 0.6262, 0.4871], ["Ti", 0.8397, 0.4215, 0.7871], ["O", 0.4057, 0.0122, 0.9226], ["O", 0.1649, 0.7492, 0.5881], ["Ga", 0.0986, 0.3824, 0.5409], ["O", 0.5199, 0.8935, 0.8654], ["O", 0.8732, 0.3701, 0.966], ["O", 0.8253, 0.8921, 0.6723], ["O", 0.1322, 0.4977, 0.5789], ["O", 0.1429, 0.9197, 0.7536], ["O", 0.2953, 0.2005, 0.5876], ["Ga", 0.4439, 0.5612, 0.8829], ["O", 0.6729, 0.886, 0.7316], ["O", 0.5395, 0.608, 0.6145], ["O", 0.7434, 0.2144, 0.5872], ["O", 0.9933, 0.6241, 0.6354], ["O", 0.3817, 0.7794, 0.6211], ["Ti", 0.5108, 0.4552, 0.6292], ["O", 0.3907, 0.2913, 0.7582], ["O", 0.0803, 0.2071, 0.9677], ["O", 0.3549, 0.6493, 0.8402], ["O", 0.9097, 0.8863, 0.7471], ["Ti", 0.3895, 0.3464, 0.9261], ["Ga", 0.9829, 0.5991, 0.9368], ["Ga", 0.1631, 0.6348, 0.5456], ["O", 0.2992, 0.8329, 0.9018], ["O", 0.3491, 0.9534, 0.5644], ["Ga", 0.4752, 0.6393, 0.8022], ["O", 0.6785, 0.0753, 0.9463], ["O", 0.484, 0.9094, 0.7021], ["O", 0.327, 0.6036, 0.5494], ["Ga", 0.7299, 0.7331, 0.9507], ["O", 0.1118, 0.4974, 0.945], ["O", 0.7402, 0.3326, 0.5102], ["O", 0.3667, 0.6922, 0.7106]]}, "structure_after_r2scan": {"lattice_angstrom": [[11.782, 0.0, 0.0], [0.0, 11.782, 0.0], [0.0, 0.0, 32.417]], "sites_fractional": [["Ga", 0.0041, 0.0003, 0.4504], ["In", 0.2354, 0.2126, 0.4674], ["Ga", 0.05, 0.5257, 0.4587], ["In", 0.2578, 0.7604, 0.4578], ["Ga", 0.5242, 0.9857, 0.4452], ["In", 0.7304, 0.2095, 0.4567], ["Ga", 0.5317, 0.522, 0.4531], ["In", 0.7805, 0.7762, 0.4452], ["As", 0.1284, 0.3659, 0.4156], ["As", 0.3922, 0.1292, 0.4131], ["As", 0.1218, 0.8726, 0.4074], ["As", 0.3899, 0.6304, 0.4123], ["As", 0.6179, 0.3658, 0.4116], ["As", 0.895, 0.138, 0.4085], ["As", 0.6292, 0.8684, 0.3977], ["As", 0.9079, 0.6237, 0.4121], ["Ga", 0.007, 0.2598, 0.3637], ["In", 0.2568, 0.006, 0.365], ["Ga", 0.0056, 0.7519, 0.3627], ["In", 0.2537, 0.4987, 0.3667], ["Ga", 0.4985, 0.2516, 0.3639], ["In", 0.762, 0.0122, 0.3619], ["Ga", 0.4992, 0.747, 0.3616], ["In", 0.7551, 0.4997, 0.3675], ["As", 0.1151, 0.125, 0.318], ["As", 0.385, 0.375, 0.318], ["As", 0.1151, 0.625, 0.318], ["As", 0.385, 0.875, 0.318], ["As", 0.6151, 0.125, 0.318], ["As", 0.885, 0.375, 0.318], ["As", 0.6151, 0.625, 0.318], ["As", 0.885, 0.875, 0.318], ["Ga", 0.0, 0.0, 0.2726], ["In", 0.25, 0.25, 0.2726], ["Ga", 0.0, 0.5, 0.2726], ["In", 0.25, 0.75, 0.2726], ["Ga", 0.5, 0.0, 0.2726], ["In", 0.75, 0.25, 0.2726], ["Ga", 0.5, 0.5, 0.2726], ["In", 0.75, 0.75, 0.2726], ["As", 0.1151, 0.375, 0.2271], ["As", 0.385, 0.125, 0.2271], ["As", 0.1151, 0.875, 0.2271], ["As", 0.385, 0.625, 0.2271], ["As", 0.6151, 0.375, 0.2271], ["As", 0.885, 0.125, 0.2271], ["As", 0.6151, 0.875, 0.2271], ["As", 0.885, 0.625, 0.2271], ["Ga", 0.0, 0.25, 0.1817], ["In", 0.25, 0.0, 0.1817], ["Ga", 0.0, 0.75, 0.1817], ["In", 0.25, 0.5, 0.1817], ["Ga", 0.5, 0.25, 0.1817], ["In", 0.75, 0.0, 0.1817], ["Ga", 0.5, 0.75, 0.1817], ["In", 0.75, 0.5, 0.1817], ["As", 0.1151, 0.125, 0.1363], ["As", 0.385, 0.375, 0.1363], ["As", 0.1151, 0.625, 0.1363], ["As", 0.385, 0.875, 0.1363], ["As", 0.6151, 0.125, 0.1363], ["As", 0.885, 0.375, 0.1363], ["As", 0.6151, 0.625, 0.1363], ["As", 0.885, 0.875, 0.1363], ["Ga", 0.9982, 0.0072, 0.0887], ["In", 0.2419, 0.2523, 0.0891], ["Ga", 0.9963, 0.5053, 0.0931], ["In", 0.2432, 0.7536, 0.0891], ["Ga", 0.4945, 0.0057, 0.092], ["In", 0.7481, 0.249, 0.089], ["Ga", 0.4955, 0.5024, 0.0902], ["In", 0.7475, 0.7522, 0.0919], ["As", 0.0997, 0.3819, 0.0462], ["As", 0.3707, 0.114, 0.043], ["As", 0.108, 0.8804, 0.0417], ["As", 0.3698, 0.6166, 0.0432], ["As", 0.6121, 0.3801, 0.0434], ["As", 0.8776, 0.1256, 0.0397], ["As", 0.6085, 0.8801, 0.0492], ["As", 0.8799, 0.6223, 0.0491], ["Ga", 0.9754, 0.2777, 0.9974], ["In", 0.2727, 0.9585, 0.9921], ["Ga", 0.9649, 0.7674, 0.002], ["In", 0.2279, 0.4941, 0.9948], ["Ga", 0.4634, 0.2722, 0.0085], ["In", 0.7472, 0.9791, 0.9984], ["Ga", 0.5099, 0.7346, 0.0086], ["In", 0.7526, 0.5023, 0.9975], ["O", 0.2244, 0.5265, 0.6669], ["O", 0.1285, 0.6444, 0.8707], ["O", 0.4346, 0.8873, 0.4761], ["O", 0.1131, 0.3233, 0.6374], ["O", 0.3628, 0.2356, 0.6727], ["O", 0.2368, 0.3554, 0.515], ["O", 0.4736, 0.6768, 0.917], ["O", 0.0339, 0.9458, 0.6771], ["O", 0.6555, 0.985, 0.6356], ["Ga", 0.0263, 0.9796, 0.621], ["Ga", 0.599, 0.3652, 0.5324], ["O", 0.1662, 0.2426, 0.8067], ["O", 0.5134, 0.3956, 0.8957], ["O", 0.9037, 0.3077, 0.8153], ["Ga", 0.0465, 0.304, 0.8374], ["Ti", 0.346, 0.5345, 0.7127], ["O", 0.3565, 0.3469, 0.8289], ["O", 0.6413, 0.6263, 0.4662], ["Ti", 0.1997, 0.9928, 0.5278], ["Ga", 0.532, 0.1031, 0.9261], ["Ga", 0.465, 0.8954, 0.5308], ["O", 0.734, 0.4393, 0.8903], ["Ga", 0.254, 0.8636, 0.6034], ["O", 0.6075, 0.3271, 0.6517], ["O", 0.8237, 0.5499, 0.8202], ["Ga", 0.6904, 0.5896, 0.6004], ["Ga", 0.6702, 0.8524, 0.8788], ["Ti", 0.1052, 0.4869, 0.6396], ["O", 0.4109, 0.8363, 0.9776], ["O", 0.1126, 0.0697, 0.4856], ["O", 0.1487, 0.1275, 0.6671], ["Ga", 0.9029, 0.996, 0.7063], ["Ga", 0.7189, 0.5735, 0.862], ["O", 0.7251, 0.7394, 0.613], ["Ti", 0.0005, 0.2124, 0.6575], ["Ga", 0.6429, 0.6936, 0.5166], ["Ga", 0.6376, 0.3181, 0.8694], ["Ga", 0.3615, 0.4288, 0.5393], ["O", 0.2832, 0.0583, 0.7387], ["Ga", 0.8122, 0.2287, 0.7097], ["O", 0.7872, 0.3538, 0.7399], ["O", 0.3024, 0.2404, 0.9023], ["O", 0.3208, 0.4851, 0.9074], ["Ga", 0.7509, 0.3523, 0.6191], ["Ga", 0.2566, 0.3582, 0.7839], ["Ti", 0.7853, 0.0871, 0.9022], ["O", 0.4404, 0.5083, 0.7676], ["Ga", 0.7947, 0.7909, 0.7189], ["O", 0.6309, 0.4224, 0.5841], ["O", 0.0914, 0.6826, 0.7254], ["O", 0.216, 0.4637, 0.7459], ["O", 0.2013, 0.8562, 0.5079], ["O", 0.6245, 0.3405, 0.8131], ["O", 0.5414, 0.0051, 0.7848], ["Ti", 0.7769, 0.8754, 0.6169], ["O", 0.3158, 0.0995, 0.5113], ["Ga", 0.5101, 0.0308, 0.8385], ["O", 0.983, 0.648, 0.5473], ["Ga", 0.6286, 0.9945, 0.6937], ["Ga", 0.0761, 0.5343, 0.7337], ["Ti", 0.4079, 0.1405, 0.5575], ["O", 0.7382, 0.7135, 0.8872], ["Ga", 0.8795, 0.5639, 0.6731], ["Ga", 0.8731, 0.3676, 0.906], ["O", 0.7039, 0.8279, 0.5011], ["O", 0.885, 0.9171, 0.4719], ["O", 0.5343, 0.1232, 0.7029], ["Ti", 0.9963, 0.5775, 0.8312], ["O", 0.8326, 0.8329, 0.9775], ["O", 0.6321, 0.6535, 0.9866], ["Ga", 0.2415, 0.2234, 0.6378], ["O", 0.9599, 0.1558, 0.7103], ["O", 0.2071, 0.8867, 0.837], ["Ti", 0.8543, 0.2431, 0.5452], ["Ga", 0.4242, 0.6663, 0.5815], ["O", 0.357, 0.3719, 0.9822], ["O", 0.5673, 0.5683, 0.844], ["O", 0.3927, 0.4068, 0.5961], ["Ga", 0.2806, 0.2039, 0.8473], ["O", 0.3643, 0.8518, 0.7752], ["O", 0.0094, 0.2451, 0.5455], ["O", 0.7613, 0.0815, 0.7077], ["O", 0.5072, 0.1353, 0.6076], ["O", 0.4959, 0.4694, 0.5078], ["O", 0.474, 0.2667, 0.5356], ["O", 0.9272, 0.0669, 0.9226], ["O", 0.935, 0.8617, 0.6008], ["Ti", 0.6459, 0.0709, 0.5869], ["Ga", 0.0046, 0.725, 0.5956], ["O", 0.8546, 0.2896, 0.658], ["Ti", 0.4585, 0.825, 0.9221], ["Ti", 0.5246, 0.87, 0.7583], ["O", 0.5625, 0.1487, 0.872], ["O", 0.0495, 0.7095, 0.9609], ["Ga", 0.3903, 0.1597, 0.7241], ["O", 0.1821, 0.0039, 0.9373], ["Ga", 0.5115, 0.2086, 0.6561], ["Ti", 0.2662, 0.9837, 0.8896], ["O", 0.1412, 0.9724, 0.5838], ["O", 0.8606, 0.3955, 0.5752], ["O", 0.6229, 0.8475, 0.9353], ["Ga", 0.1756, 0.992, 0.6994], ["O", 0.9842, 0.4518, 0.5044], ["O", 0.4466, 0.47, 0.6802], ["Ga", 0.1722, 0.5021, 0.8907], ["O", 0.7425, 0.5975, 0.5461], ["O", 0.9509, 0.5156, 0.887], ["Ti", 0.2638, 0.9514, 0.7877], ["O", 0.5166, 0.7489, 0.5455], ["O", 0.0083, 0.2719, 0.8913], ["O", 0.7513, 0.9646, 0.5664], ["O", 0.3493, 0.0612, 0.8343], ["O", 0.9512, 0.1142, 0.6201], ["Ga", 0.3782, 0.8063, 0.6759], ["O", 0.8305, 0.6, 0.952], ["O", 0.0021, 0.4668, 0.6889], ["O", 0.01, 0.7104, 0.8072], ["O", 0.8327, 0.1227, 0.5118], ["O", 0.2574, 0.9017, 0.6618], ["Ga", 0.8872, 0.5242, 0.5433], ["O", 0.7543, 0.9763, 0.8661], ["O", 0.4981, 0.2317, 0.954], ["O", 0.565, 0.7398, 0.7822], ["O", 0.7718, 0.2365, 0.8879], ["O", 0.8217, 0.6436, 0.7153], ["O", 0.1198, 0.4458, 0.8398], ["O", 0.6523, 0.0524, 0.4707], ["Ga", 0.037, 0.7925, 0.7582], ["Ga", 0.7663, 0.9754, 0.5056], ["Ti", 0.0683, 0.1322, 0.9197], ["O", 0.7629, 0.5073, 0.641], ["O", 0.9864, 0.4899, 0.7782], ["O", 0.543, 0.0289, 0.5446], ["O", 0.1595, 0.0993, 0.8707], ["Ga", 0.2435, 0.7415, 0.857], ["Ga", 0.4852, 0.3681, 0.7929], ["O", 0.1575, 0.6179, 0.4863], ["Ti", 0.8435, 0.4173, 0.7858], ["O", 0.4084, 0.0073, 0.9204], ["O", 0.1606, 0.737, 0.5867], ["Ga", 0.0932, 0.3715, 0.5397], ["O", 0.5229, 0.8874, 0.8639], ["O", 0.8766, 0.3652, 0.9647], ["O", 0.8219, 0.8829, 0.6715], ["O", 0.1259, 0.4861, 0.5781], ["O", 0.1399, 0.9139, 0.7534], ["O", 0.2877, 0.187, 0.587], ["Ga", 0.4479, 0.555, 0.8827], ["O", 0.6706, 0.8776, 0.7308], ["O", 0.5344, 0.5956, 0.6129], ["O", 0.7384, 0.2026, 0.5867], ["O", 0.989, 0.6128, 0.6342], ["O", 0.3766, 0.7676, 0.6199], ["Ti", 0.5062, 0.4436, 0.6285], ["O", 0.3891, 0.2849, 0.7566], ["O", 0.0851, 0.2033, 0.9671], ["O", 0.3577, 0.6425, 0.8397], ["O", 0.9067, 0.8768, 0.7465], ["Ti", 0.3922, 0.3405, 0.926], ["Ga", 0.9841, 0.5887, 0.9371], ["Ga", 0.1597, 0.6218, 0.5448], ["O", 0.3029, 0.8272, 0.9006], ["O", 0.3441, 0.9433, 0.5638], ["Ga", 0.4763, 0.6302, 0.8016], ["O", 0.6805, 0.0695, 0.9455], ["O", 0.4821, 0.8977, 0.7009], ["O", 0.3226, 0.5884, 0.5487], ["Ga", 0.7318, 0.7279, 0.95], ["O", 0.1139, 0.4888, 0.9439], ["O", 0.7336, 0.3203, 0.5093], ["O", 0.3659, 0.6811, 0.7091]]}, "definitions": "The barrier for holes is the channel's valence edge less the insulator's, and that for electrons is the insulator's conduction edge less the channel's. By our own rule, the glass's valence edge passes over one filled level for every 20 anions, which in oxides usually puts it 0.2 to 0.7 eV under the highest, and with nitrogen can put it further. Its conduction edge passes over up to as many empty levels that are spread over fewer than ten atoms.", "run_times": ["r²SCAN and HSE06 on the channel's crystal in our DFT code (8 atoms): 279 s on 16 vCPUs (AMD EPYC).", "melt, quench and vibrations of the glass with PET-MAD, 6 runs (114 atoms): 1,312 to 3,942 s each on 4 vCPUs (AMD EPYC, Intel Xeon).", "r²SCAN relaxation of the glass in our DFT code, 6 runs (114 atoms): 257 to 960 s each on 16 vCPUs (AMD EPYC, Intel Xeon).", "levels of the glass in our DFT code, once with HSE06 and twice with dielectric-dependent PBE0, 6 runs (114 atoms): 387 to 901 s each on 16 vCPUs (AMD EPYC, Intel Xeon).", "melt and quench of the insulator on the channel with PET-MAD, 10 runs (259 atoms): 632 to 3,123 s each on 16 vCPUs (AMD EPYC, Intel Xeon).", "r²SCAN relaxation of the stack in our DFT code, 10 runs (259 atoms): 286 to 473 s each on 16 vCPUs (AMD EPYC, Intel Xeon)."]}